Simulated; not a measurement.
{"formula": "C14H13N2O6V", "space_group": "P-1", "property": "refractive index and optical absorption", "method": {"name": "r²SCAN+rVV10 by independent particles, moved to HSE06's gap, without excitons, local fields, phonons or spin–orbit coupling", "program": "dft", "known_error": "In our tests on three crystals of molecules or rare-gas atoms the refractive index was 6 to 9% too high, partly because their relaxed cells are denser than the measured ones."}, "notes": ["The onsets rest on HSE06's gap, which is too narrow in such crystals, and leave out excitons, which lower a real edge and so take back much of that error, or reverse it. In our two tests, that gap lay 0.3 and 0.4 eV above the measured edge of absorption.", "Coordinates of k are in the reciprocal axes of the conventional cell."], "caution": "The crystal's structure or ground state is in some doubt; see the notes after the results.", "structure": {"cell": {"a": 7.452, "b": 9.774, "c": 9.606, "alpha": 94.67, "beta": 99.75, "gamma": 96.89}, "sites": [["N", "2i", 0.0292, 0.1936, 0.3555], ["N", "2i", 0.0603, 0.0595, 0.3284], ["H", "2i", 0.1269, 0.3872, 0.0432], ["H", "2i", 0.1284, 0.3522, 0.569], ["H", "2i", 0.1998, 0.387, 0.23], ["H", "2i", 0.2425, 0.0853, 0.5164], ["H", "2i", 0.3416, 0.6384, 0.9466], ["H", "2i", 0.3558, 0.3734, 0.8278], ["H", "2i", 0.3612, 0.4462, 0.1236], ["H", "2i", 0.3638, 0.1525, 0.2206], ["H", "2i", 0.3867, -0.0143, 0.1412], ["H", "2i", 0.4128, 0.9159, 0.6139], ["H", "2i", 0.4178, 0.5264, 0.3748], ["H", "2i", 0.4477, 0.1361, 0.0575], ["H", "2i", 0.5299, 0.6882, 0.5902], ["V", "2i", 0.1001, 0.0525, 0.8563], ["C", "2i", 0.0953, 0.7786, 0.7484], ["C", "2i", 0.1579, 0.6454, 0.7462], ["C", "2i", 0.1678, 0.4359, 0.6535], ["C", "2i", 0.1814, 0.0149, 0.4219], ["C", "2i", 0.1786, 0.7905, 0.2833], ["C", "2i", 0.2179, 0.4413, 0.1373], ["C", "2i", 0.2407, 0.8819, 0.4078], ["C", "2i", 0.2399, 0.6594, 0.2726], ["C", "2i", 0.2747, 0.5881, 0.8437], ["C", "2i", 0.2807, 0.452, 0.7831], ["C", "2i", 0.3519, 0.0886, 0.1198], ["C", "2i", 0.3676, 0.8438, 0.519], ["C", "2i", 0.3665, 0.625, 0.3834], ["C", "2i", 0.4305, 0.7175, 0.5057], ["O", "2i", 0.0656, 0.8257, 0.1748], ["O", "2i", 0.0915, 0.5527, 0.6304], ["O", "2i", 0.1655, 0.8678, 0.8579], ["O", "2i", 0.1681, 0.0772, 0.0467], ["O", "2i", 0.1662, 0.5769, 0.1518], ["O", "2i", 0.2693, 0.1205, 0.7936]], "relaxed_in": "r²SCAN+rVV10", "starting_structure": "a measured one from the Crystallography Open Database"}, "values": {"refractive_index_at_long_wavelengths": 1.98, "electronic_permittivity": 3.93, "refractive_index_at_589_nm": 2.23, "refractive_index_at_589_nm_by_polarisation": {"at 39° from a": 1.67, "at 42° from c": 2.11, "at 32° from b": 2.78}, "birefringence_at_long_wavelengths": 0.69, "birefringence_at_589_nm": 1.114, "abbe_number": null, "onset_of_direct_absorption_at_1_per_μm_eV": 2.16, "onset_above_band_gap_eV": 0.03, "onset_of_direct_absorption_at_10_per_μm_eV": 2.89, "direct_absorption_at_589_nm_per_μm": 0, "efficiency_of_an_ideal_solar_cell_0.5_μm_thick_by_direct_absorption_percent": 18.4}, "ground_state": {"method": "r²SCAN+rVV10", "program": "dft", "energy_above_hull_meV_per_atom": 282, "magnetic_order": "none"}, "notes_on_the_results": {"notes": ["Every transition is moved up by 0.81 eV, which makes the least direct gap 2.14 eV, as in HSE06. That is also its band gap, to within 0.02 eV.", "The transition across r²SCAN+rVV10's least direct gap, at a point near k = (−0.3, 0.08, 0.04), is weak: its Kane energy 2|p|²/m is 0.04 eV, as a mean over polarisations. The first transition at that point whose mean Kane energy is 1 eV or more lies 1.46 eV higher.", "Some polarisation reaches 1 per μm at 2.14 eV, and at 3.01 eV all of them do, a spread of 0.86 eV. The first polarisation lies at 21° from b and the last at 40° from a, 80° apart.", "Up to 9 eV, the mean ε₂, smoothed by 0.1 eV, has 6 peaks, of which the lowest in energy and the most prominent are 3.3 at 3.1 eV, 3.7 at 3.8 eV, 2.6 at 4.6 eV and 2.5 at 6.9 eV.", "The mean index rises by 0.2232 from 656 to 486 nm, for an Abbe number of 5.6, which doesn't count, since the crystal absorbs at or near those wavelengths.", "Sunlight (AM1.5G) offers 12.0 mA/cm² above the band gap of 2.13 eV, of which a film 500 nm thick on a mirror, with no reflection at its front, absorbs 10.9. With only the radiative loss of a perfect absorber with that gap, a film's efficiency would be 18.4%.", "The remaining notes are on the crystal's structure and ground state.", "Its volume ends 7% smaller than in the measured structure from which it began. The calculation leaves out thermal and zero-point expansion.", "In our tests on crystals of molecules, so narrow a gap in r²SCAN+rVV10 was typically 25 to 40% narrower than HSE06's."]}, "run_times": {"this_property": ["HSE06 single point with band energies (72 atoms, 18 k-points, bands at 9 k-points): 70 s on 32 vCPUs (Intel Xeon).", "r²SCAN+rVV10 single point with independent-particle optics (72 atoms, 36 k-points, 307 bands, k·p interpolation between the k-points): 86 s on 16 vCPUs (Intel Xeon).", "r²SCAN+rVV10 single point with independent-particle optics (72 atoms, 36 k-points, 1 k-point for the optics, 95 empty bands): 32 s on 16 vCPUs (AMD EPYC).", "Together these used 69 vCPU-minutes."]}}